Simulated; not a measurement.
{"property": "XPS core-level shifts at a defect", "host": "wurtzite AlN", "formula": "AlN", "space_group": "P6_3mc", "defect": "Re on a site of Al", "symbol": "Re_Al(+4)", "charge": 4, "series": ["Core-level shifts of the host's atoms around a guest on a site of Al in wurtzite AlN"], "method": "Every value is calculated by DFT, and not measured, in the plane-wave PAW program VASP 6.6.1. The cell has 160 sites, on a lattice from r²SCAN in our DFT code, with one mean-value k-point, a cutoff of 410 eV and the PAW files Al_GW, N and Re_pv. The start is the lowest state of this charge in an earlier search of many sites, shapes and spins, in r²SCAN and HSE06. Its relaxation is in the meta-GGA r²SCAN, as a closed shell. That state's bonds, charges and core levels are used to choose at most three atoms, within 5.5 Å of the defect. On that structure, r²SCAN, the screened hybrid HSE06 and the GGA PBEsol give each one's binding energy as the difference of two total energies (ΔSCF), without and with a whole core hole. Its electron leaves the cell, the valence electrons relax, and the atoms and the other core electrons are held. The hole has no spin, and there is no spin–orbit coupling. Such an energy holds a constant of the PAW file, so only its shift is given, from a reference in the same supercell. Our own code aligns each cell with the perfect one by its far atoms' core levels, and takes out the potential of a charged defect's images, as Kumagai and Oba's point charges (Phys. Rev. B 89, 195205) in the crystal's calculated static permittivity. Bader charges are from critic2, with the smooth valence density summed in the whole density's basins, so they can differ from all-electron ones. The warm-ups start from neutral atoms' density, which in a charged cell draws a harmless warning from VASP's mixer (BRMIX).", "definitions": "A positive shift is to a higher binding energy. It's that between two peaks of one sample, with one Fermi level, in the limit of few defects. A defect that moves the Fermi level also moves all the peaks together, which isn't counted. A charged defect's own potential is counted, with no screening by free carriers or by a nearby defect of the other sign. The initial-state part is from the Kohn–Sham core level in the ground state, and the screening part is the rest, which is negative where the electrons screen the hole better than at the reference. The final state is the one that an SCF with a closed shell reached, and there are no satellites, widths or intensities. Few atoms lie beside a dilute defect, so a shift doesn't show that its peak could be seen. A small v is a vacancy.", "lab_check": "This method missed its lab check, whose mark was a mean miss of 25%. On 36 shifts of a host's atom with one or two known bonds changed, r²SCAN's mean miss was 0.63 eV, or 56% of the measured shifts' mean size (59% in HSE06 and 52% in PBEsol). Of the 34 that were measured at 0.3 eV or more, it gave 33 the right sign and 1 almost no shift, but it gave the smaller shift of Si–H in silicon the wrong sign. All are lines of O, C, Si, Ge or As, so no metal's line was checked, and none was measured at a lone defect in a bulk crystal. They are of the same bond at a surface, at an interface or in a film, where its strain, screening and charge differ. Our shift was too large in 13 of the 14 where our defect was charged (mostly O–H), and too small in 15 of the 22 where it was neutral. On 6 shifts between two forms of a guest, mostly in heavily doped or implanted samples, r²SCAN's mean miss was 2.55 eV (89%), with every sign right. Most of that miss is from two shifts in SiO₂ between forms of opposite charge, which it made about 2.5 times too large.", "known_error": "In our tests in r²SCAN, a cell about twice as large moved 35 shifts at 16 charged defects by a mean 0.02 eV (1.5% of their mean size) and at most 0.08, and 12 shifts at 6 neutral ones by a mean 0.04 eV (6%) and at most 0.15, at a deep defect in silicon. A cutoff of 600 eV with harder PAW files for the light elements moved 20 shifts by a mean 0.01 eV (0.7%). Like atoms' core levels in the perfect cells differ by up to 0.04 eV, and mostly by under 0.01, so a shift of under 0.1 eV means little. Searching 47 defects again, with three times the random moves, found a state that was over 0.1 eV lower at 5 of their 154 stable charges (3%), all in oxides.", "notes": ["Re's PAW file holds its 5s shell frozen. It wasn't tested, but in our tests on gas molecules such files made Hf's, Ta's and Pt's 4f shifts 20, 16 and 3% larger than all-electron ΔSCF's in PySCF.", "In our tests on a few gas molecules, the frozen core of this PAW file for Al put two Al 2p shifts a mean 0.15 eV (12%) off all-electron ΔSCF's in PySCF."], "lines": [{"line": "Re 4f", "atom": "Re1", "which": "the defect's own Re", "neighbours_in_r²SCAN": "4 N at 1.83 Å", "Bader_charge_in_r²SCAN_e": 2.24, "against": "the line of Re_Al(0) in the same crystal", "no_value": {"r²SCAN": "Its reference gave no value. With the core hole, the electrons didn't pass our tests of convergence."}}, {"line": "N 1s", "atom": "N2", "which": "the N whose bonds the defect changes most, or one of several such, which is on or near a site of its own, 1.8 Å from the nearest part of the defect", "neighbours_in_r²SCAN": "1 Re at 1.83 Å and 3 Al at 2.07 to 2.08 Å", "Bader_charge_in_r²SCAN_e": -1.67, "against": "the line of N in the perfect crystal", "note": "With the hole the far atoms feel only part of the charge that they do of a hole in the perfect crystal (69% in PBEsol). So some charge may have fallen towards that hole, or another final state may lie close by, and this shift is less sure.", "shift_eV": {"r²SCAN": 3.9, "HSE06": 4.06, "PBEsol": 3.74}, "agreement_between_methods": "The three methods agree on the sign. They span 0.32 eV, or 8% of their mean size.", "parts_in_r²SCAN_eV": {"initial_state": 4.73, "screening": -0.83}, "alignment_and_images_included_in_r²SCAN_eV": 1.62, "reference_sites_in_r²SCAN": [{"neighbours": "4 Al at 1.89 to 1.90 Å", "Bader_charge_e": -2.4}]}, {"line": "Al 2p", "atom": "Al17", "which": "of the Al at and around the defect, the one with the largest initial-state shift, which is on or near a site of its own, 3.2 Å from the nearest part of the defect", "neighbours_in_r²SCAN": "4 N at 1.85 to 2.07 Å", "Bader_charge_in_r²SCAN_e": 2.39, "against": "the line of Al in the perfect crystal", "shift_eV": {"r²SCAN": 2.17, "HSE06": 2.22, "PBEsol": 2.11}, "agreement_between_methods": "The three methods agree on the sign. They span 0.11 eV, or 5% of their mean size.", "parts_in_r²SCAN_eV": {"initial_state": 2.21, "screening": -0.04}, "alignment_and_images_included_in_r²SCAN_eV": 1.55, "reference_sites_in_r²SCAN": [{"neighbours": "4 N at 1.89 to 1.90 Å", "Bader_charge_e": 2.4}]}], "structure_in_r²SCAN": {"shape": "One Re lies on a 4-fold site of Al, with 4 N at 1.83 Å.", "largest_force_eV_per_Å": 0.02, "nearest_and_most_shifted_atoms": {"columns": "atom, x, y and z (Å from the defect's middle), Bader charge (e), and initial-state shift (eV; Al 2p, N 1s and Re 4f) from its own site in the perfect crystal, or for one of the defect's own atoms from its reference", "rows": ["Re1 0.000 0.000 0.000 +2.24 +6.81", "N2 0.001 0.000 1.834 -1.67 +4.73", "N3 0.000 1.759 -0.522 -1.70 +4.57", "N4 -1.524 -0.878 -0.522 -1.70 +4.58", "N5 1.524 -0.878 -0.523 -1.70 +4.57", "N6 -0.001 0.000 -2.998 -2.38 +2.20", "Al7 -0.001 1.824 -2.609 +2.40 +2.19", "Al8 -1.580 -0.913 -2.613 +2.40 +2.20", "Al9 1.579 -0.914 -2.615 +2.40 +2.20", "Al10 3.224 0.054 0.091 +2.40 +2.14", "Al11 -3.224 0.056 0.092 +2.40 +2.15", "Al12 1.566 -2.824 0.091 +2.40 +2.14", "Al13 -1.566 -2.825 0.093 +2.40 +2.14", "Al14 1.663 2.770 0.094 +2.40 +2.15", "Al15 -1.663 2.771 0.094 +2.40 +2.14", "Al16 1.665 -0.961 2.605 +2.39 +2.21", "Al17 -1.665 -0.961 2.606 +2.39 +2.21", "Al18 -0.001 1.926 2.607 +2.39 +2.20"]}, "references": {"Re_Al(0)": "One Re lies 0.41 Å from a 4-fold site of Al, with 5 N at 2.01 to 2.58 Å."}, "primitive_cell_Å": ["3.1071 0.0000 0.0000", "-1.5536 2.6908 0.0000", "0.0000 0.0000 4.9789"], "supercell_matrix": [[-4, 0, 0], [1, -2, 2], [2, 5, 0]], "nearest_image_Å": 12.4}, "run_times": ["r²SCAN relaxation in VASP, with core levels and a triplet's single point, 2 runs (160 atoms): 651 to 667 s each on 16 vCPUs (AMD EPYC).", "r²SCAN relaxation of the perfect cell in VASP, with core levels (160 atoms): 205 s on 16 vCPUs (AMD EPYC).", "r²SCAN single point in VASP, and its Bader charges in critic2, 3 runs (160 atoms): 164 to 340 s each on 16 vCPUs (AMD EPYC, Intel Xeon).", "r²SCAN single points without a core hole and with each, in VASP, from a semilocal warm-up, 4 runs (160 atoms): 252 to 1,823 s each on 16 vCPUs (AMD EPYC).", "r²SCAN single points without a core hole and with each, in VASP, from a semilocal warm-up (160 atoms): 614 s on 32 vCPUs (Intel Xeon).", "HSE06 single point without a core hole, in VASP, from a semilocal warm-up, 2 runs (160 atoms): 627 to 1,104 s each on 16 vCPUs (Intel Xeon).", "HSE06 single point with a core hole, in VASP, from a semilocal warm-up, 4 runs (160 atoms): 383 to 541 s each on 16 vCPUs (AMD EPYC).", "PBEsol single points without a core hole and with each, in VASP, from a semilocal warm-up, 3 runs (160 atoms): 89 to 1,397 s each on 16 vCPUs (AMD EPYC, Intel Xeon).", "PBEsol single point without a core hole, in VASP, from a semilocal warm-up (160 atoms): 59 s on 16 vCPUs (Intel Xeon)."]}